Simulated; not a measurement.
{"formula": "Pd2HfIn", "space_group": "Fm-3m", "property": "relaxed structure and ground state", "method": {"name": "r²SCAN", "program": "ABINIT 10.8.3", "in_general": "The crystal is relaxed with density functional theory in ABINIT, a plane-wave PAW code, using r²SCAN, a meta-GGA functional, with spin. DFT starts from a learned potential's guess (PET-MAD or PET-OMat) where that lies near the starting structure, and from the starting structure too where the guess goes far. A few collinear magnetic orders are tried wherever a moment survives, and the relaxation keeps the starting symmetry unless such an order lowers it. All this is at 0 K, for perfectly ordered crystals, without zero-point energy, spin–orbit coupling, a Hubbard U or long-range dispersion forces. ABINIT's PAW files are the JTH set, which was made with PBE."}, "values": {"volume_Å3_per_atom": 17.55, "density_g_per_cm3": 11.97, "formation_energy_eV_per_atom": -0.734, "band_gap_eV": 0.0, "magnetic_order": "none"}, "structure": {"cell": {"a": 6.549}, "sites": [["Pd", "8c", 0.25, 0.25, 0.25], ["Hf", "4a", 0, 0, 0], ["In", "4b", 0.5, 0.5, 0.5]], "relaxed_in": "r²SCAN", "starting_structure": "a calculated one from the Materials Cloud three-dimensional crystals database, as copied in the data set Massive Atomic Diversity", "before_relaxation": {"space_group": "Fm-3m", "cell": {"a": 6.502}, "sites": [["Pd", "8c", 0.25, 0.25, 0.25], ["Hf", "4a", 0, 0, 0], ["In", "4b", 0.5, 0.5, 0.5]]}}, "notes_on_the_results": {"notes": ["Relaxed Pd₂HfIn: space group Fm-3m, 4 atoms in the primitive cell, 17.55 Å³ per atom, 11.97 g/cm³", "Neighbours: Pd has 4 In at 2.84 Å, 4 Hf at 2.84 Å and 6 Pd at 3.27 Å. Hf has 8 Pd at 2.84 Å and 6 In at 3.27 Å. In has 8 Pd at 2.84 Å and 6 Hf at 3.27 Å.", "Formation energy: −0.734 eV per atom, from fcc Pd (space group Fm-3m, ferromagnetic in r²SCAN, unlike the real metal; the moments lower it by about 10 meV per atom), hcp Hf (space group P6_3/mmc) and fcc In (space group Fm-3m).", "Magnetism: no moments. No lower state came from starting with parallel spins.", "Band gap (r²SCAN): none, so it is a metal. The density of states at the Fermi level, averaged over about 0.1 eV, is 0.55 per eV per atom."]}, "run_times": {"this_calculation": ["ABINIT, r²SCAN single point, 3 runs (4 atoms, light settings): from 51 s (7×7×7 k-mesh) to 68 s (7×7×7 k-mesh, spin-polarised) on 16 vCPUs, summing to 3.0 min.", "The learned potential PET-OMat, finite-difference Hessian to precondition DFT's relaxation, 2 runs (4 atoms): 8 to 9 s each on 4 vCPUs (AMD EPYC).", "ABINIT, r²SCAN relaxation, 2 runs (4 atoms): 95 s (7×7×7 k-mesh, 2 steps) and 2.0 min (12×12×12 k-mesh, 1 step) on 16 vCPUs (Intel Xeon).", "ABINIT, r²SCAN single point with band energies (4 atoms, 9×9×9 k-mesh, bands at 72 k-points): 1.7 min on 16 vCPUs (Intel Xeon).", "Together these used 2.2 vCPU-hours."]}}